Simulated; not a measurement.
{"formula": "La2CoPtO6", "space_group": "R-3", "property": "relaxed structure and formation energy", "method": {"name": "r²SCAN+U (U = 2.3 eV on Co)", "program": "dft", "known_error": "On oxides and halides with a U in our tests, it missed measured formation enthalpies by 0.03 eV per atom and volumes by 1% on average. Its competing phases and elements may have used any of our builds. Put on one zero, their energies agreed within 0.13 meV per atom in nine of ten, but about one magnetic run in fifty ended in another state."}, "notes": ["A learned potential took the relaxation's first steps, and DFT finished it. No distortion of lower symmetry was looked for, except any that an order of spins or orbitals brings, so the crystal may be unstable against one.", "The values with spin–orbit coupling rest on a further run, with no atom moved and the spins started along c. All the others leave it out.", "The hull is built from a list of measured and predicted phases of these elements, in the same method. Most of those were relaxed by a learned potential and then loosely by DFT, which in a few left the potential's cell as it was.", "The energies of the metals with a U, and of O₂, F₂ and Cl₂, each have a shift that is fitted to measured formation enthalpies.", "Through its 9 O, La shares faces with 1 Co and 1 Pt, edges with 6 La, 3 Co and 3 Pt, and corners with 6 La. Through its 6 O, Co shares faces with 2 La, edges with 6 La, and corners with 6 Pt. Through its 6 O, Pt shares faces with 2 La, edges with 6 La, and corners with 6 Co.", "The formation energy is relative to double hcp La, Co's fitted energy, fcc Pt and O₂'s fitted energy.", "Its gap is called direct or indirect in the zone of the magnetic cell, which is twice as large as the crystal's primitive cell and folds its bands.", "In our tests on oxides, the gap in r²SCAN with a U missed measured ones by 0.5 eV on average, and was about as often too wide as too narrow.", "r²SCAN+U can choose the wrong magnetic order, or give one to a crystal that really has none."], "caution": "Some of these results are doubtful; see the notes after them.", "values": {"formation_energy_eV_per_atom": -2.463, "energy_above_hull_meV_per_atom": 11, "band_gap_eV": 2.29, "gap_is_direct": false, "least_direct_gap_eV": 2.43, "density_g_per_cm3": 8.32, "volume_Å3_per_atom": 12.53, "magnetic_order": "antiferromagnetic", "kind_of_order_is_decided_in_this_method": true, "net_moment_μB_per_formula_unit": 0.0, "formation_energy_with_spin_orbit_eV_per_atom": -2.472, "band_gap_with_spin_orbit_eV": 2.26, "dimensions_of_bonding": 3, "is_polar": false, "nearest_neighbours_Å": {"Pt–O": 2.02, "Co–O": 2.06, "La–O": 2.38}, "neighbours": {"La": "9 O (3 at 2.38, 3 at 2.79 and 3 at 2.82 Å) [3 more O at 3.33 Å]", "Co": "6 O at 2.06 Å [CoO₆ octahedron, angles 87 to 93°]", "Pt": "6 O at 2.02 Å [PtO₆ octahedron, angles 87 to 93°]", "O": "1 Pt at 2.02 Å, 1 Co at 2.06 Å (Pt–O–Co 153°) and 3 La (1 at 2.38, 1 at 2.79 and 1 at 2.82 Å)"}, "shortest_distances_of_other_pairs_Å": {"La–Pt": 3.32, "La–Co": 3.35, "La–La": 3.96, "Co–Pt": 3.97}, "lowest_mixture_of_other_formulas": [{"formula": "La5Pt2O12", "space_group": "C2/m", "share_of_atoms": 0.475, "formation_energy_eV_per_atom": -2.815, "structure_is_from": "Alexandria"}, {"formula": "La2Pt2O5", "space_group": "P4_2/m", "share_of_atoms": 0.225, "formation_energy_eV_per_atom": -2.462, "structure_is_by_analogy": true}, {"formula": "Co3O4", "space_group": "Fd-3m", "share_of_atoms": 0.175, "formation_energy_eV_per_atom": -1.309, "structure_is_from": "the Materials Project"}, {"formula": "LaCoO3", "space_group": "R-3c", "share_of_atoms": 0.125, "formation_energy_eV_per_atom": -2.546, "structure_is_from": "the Materials Project"}], "energy_above_that_mixture_meV_per_atom": -25}, "structure": {"cell": {"a": 5.705, "c": 13.333}, "sites": [["La", "6c", 0, 0, 0.2511], ["Co", "3a", 0, 0, 0], ["Pt", "3b", 0, 0, 0.5], ["O", "18f", 0.0037, 0.4188, 0.2492]], "relaxed_in": "r²SCAN+U (U = 2.3 eV on Co)", "before_relaxation": {"source": "a calculated one from the Alexandria database", "space_group": "R-3", "cell": {"a": 5.752, "c": 13.396}, "sites": [["La", "6c", 0, 0, 0.2508], ["Co", "3a", 0, 0, 0], ["Pt", "3b", 0, 0, 0.5], ["O", "18f", 0.0014, 0.4129, 0.2491]]}}, "notes_on_the_results": {"notes": ["The crystal lies 11 meV per atom above another structure of this formula, one from our own calculations in space group P2_1/c. That structure has a formation energy of −2.474 eV per atom and 12.6 Å³ per atom, and is listed with 20 atoms in its primitive cell. On its own mesh of k-points, that structure's gap is 2.3 eV in r²SCAN+U (a full calculation may find another magnetic order, and a gap that differs by about 1 eV).", "Occupations of the d shells' natural orbitals, out of 1 for each spin, with U = 2.3 eV on Co: Co, majority 1.00 × 3, 0.98 × 2 and minority 0.98 × 2, 0.13 × 2, 0.06.", "The electrons with a U may settle in several states, and this is the lowest that a search found in this cell."]}, "run_times": {"relaxation_and_ground_state": ["The learned potential PET-OMat, first guess at the structure, which DFT may not use (10 atoms): 7 s on 4 vCPUs (Intel Xeon).", "r²SCAN+U single point, 8 runs: from 7 s (10 atoms, 4×4×4 k-mesh, light settings) to 21 s (20 atoms, 24 k-points, spin-polarised, light settings) on 4 vCPUs (AMD EPYC), summing to 1.7 min.", "r²SCAN+U single point, 5 runs (spin-polarised): from 10 s (20 atoms, 32 k-points, light settings) to 45 s (20 atoms, 200 k-points) on 16 vCPUs (AMD EPYC), summing to 92 s.", "r²SCAN+U search for the lowest filling of the orbitals, 2 runs (spin-polarised, light settings): 17 s (20 atoms, 12 k-points) and 43 s (10 atoms, 3×3×3 k-mesh) on 4 vCPUs (AMD EPYC).", "r²SCAN+U relaxation (10 atoms, 80 k-points, spin-polarised, 5 steps): 9 s on 16 vCPUs (AMD EPYC).", "r²SCAN+U single point with band energies, 3 runs (20 atoms, spin-polarised): from 8 s (24 k-points, bands at 12 k-points) to 67 s (200 k-points, bands at 132 k-points) on 16 vCPUs (AMD EPYC), summing to 2.1 min.", "r²SCAN+U+SOC single point with band energies (20 atoms, 24 k-points, bands at 12 k-points): 31 s on 16 vCPUs (AMD EPYC).", "Together these used 80 vCPU-minutes."]}}